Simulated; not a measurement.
{"step": "SiCl3I* → SiCl2I* + Cl*", "face": "TiSi(210)", "about": "Part of a network of reactions for the thermal atomic layer deposition of TiSi on itself. The slab was cut from the crystal at rev-vdW-DF2's lattice (a = 6.520, b = 3.632, c = 4.994 Å), and is 8.2 Å thick, with its lowest 56% of atoms held and Si outermost. In rev-vdW-DF2 it had the lowest surface energy of 38 endings of 9 low-index faces that aren't polar, each in its smallest cell, at chemical potentials midway between those of the film's equilibria with its two neighbouring solids. In rev-vdW-DF2's tests of this slab with Cl, CO and an adatom, a finer k-mesh than the energies' moved an energy of adsorption by up to 0.005 eV (0.3%), a wider cell (where the site was the same) by 0.006 eV (0.4%), and more held layers by 0.03 eV (1.6%), where the percentages are of those energies' mean size.", "method": "Plane-wave PAW DFT in our DFT code. rev-vdW-DF2 made the structures and vibrations, from starts that learned potentials proposed, and r²SCAN+rVV10, optB88-vdW and RPBE are single points on those structures. optB88-vdW is close kin to rev-vdW-DF2, so their agreement shows little, and RPBE has no dispersion, so it binds large fragments too weakly. A star marks what is adsorbed. Each fragment is alone in its cell on a clean face, where a film that grows is crowded and rough. Energies are electronic, with no zero-point energy unless they say so. The slab is Ti32Si32, with its lowest 36 atoms held, in a cell of 0.97 nm² by 27.5 Å, with a dipole correction. Its k-mesh is 2×2 shifted for structures and 3×3 shifted for energies, which are extrapolated from a Gaussian smearing of 0.2 eV. Each energy had a search for lower electronic states. rev-vdW-DF2's also tested for a magnet, and the other methods have spin only where it found one. Wavenumbers are with the slab held still, so by the reduced mass the stretch of a bond to one of its atoms is too low, by up to about half where that atom is much the lighter. Reactants and products are each at their lowest found, and apart, from runs that aren't among those timed here. For a metal complex that any cycle doses, a whole silane, H2, O2, O3 and N2O, that is only among the forms in which it lands from the gas. Free molecules and solids were relaxed in rev-vdW-DF2 too, in cells and meshes of their own, and each method has one cutoff for them and the slab. Atoms count as bonded within 1.22 times the sum of their covalent radii plus 0.1 Å, and hollows of different stacking aren't told apart.", "search": "The learned potential PET-MAD began 18 scans and 40 guesses with the bonds half made, and refined the lowest. Another learned potential climbed from 32 copies of the lowest tops. DFT tried 2 of the lowest paths, and a lower one may exist. Moves between sites and conformers are taken to be faster than the step. One calculator jumped between all these structures, which is the likely cause of any warning on its trajectory's energy.", "known_errors": ["Against 15 barriers of small molecules on Ru, Rh, Ir and NiAl, derived from measurements (three are those of functionals that match molecular beams, one of them RPBE), the mean absolute error was 0.41 eV (46% of the mean size) in rev-vdW-DF2, 0.50 (55%) in r²SCAN+rVV10, 0.35 (39%) in optB88-vdW and 0.16 (18%) in RPBE. On average rev-vdW-DF2 put the 7 from the gas 0.56 eV (77%) too low, the 5 splittings on the surface 0.29 eV (31%) too low and the 3 recombinations 0.28 eV (22%) too high. In rev-vdW-DF2, 29 differences between them of over 0.2 eV (0.87 on average) were 58% off, and 86% had the right sign. So rev-vdW-DF2 missed our pass mark (0.2 eV and 25%, with differences under 50% off and 85% right in sign). RPBE met it. Trends between faces are barely tested. No measured case had a halogen, a precursor or a large ligand, or was on Mo or a silicide.", "A random 162 steps were searched again on PET-MAD alone, about three times as hard and from another seed. In rev-vdW-DF2 its top was over 0.1 eV lower (about 14% of a typical barrier) in 24, and that much higher in 11. Only 10 of the lower ones were converged saddles that lead to the products, and those were at most 0.5 eV lower.", "As a test of the program alone, VASP made r²SCAN+rVV10 single points on the same structures for 1099 steps of smaller fragments without spin. Its barriers differed from our DFT code's by a mean 0.004 eV (0.6% of their mean size), and by at most 0.03."], "outcome": "The top is a saddle that was converged on DFT's forces, with a negative curvature along its mode. DFT relaxations from its two sides gave the structures before and after it. Those could stop at 0.05 eV/Å, so either may be a shelf and no true minimum. It's the highest point of a path of several stages, not all of which DFT followed. The reactants are still whole on both sides of this saddle, so it only changes how they're bound. A further search went on from there towards the products, and its top lies 1.02 eV lower in rev-vdW-DF2.", "top_above_the_reactants_eV": {"rev-vdW-DF2": 0.26, "r²SCAN+rVV10": 0.34, "optB88-vdW": 0.26, "RPBE": 0.54, "range": "0.28 eV, 80% of their mean size (0.08 eV without RPBE)"}, "top_above_the_free_molecule_eV": {"rev-vdW-DF2": -0.59, "r²SCAN+rVV10": -0.49, "optB88-vdW": -0.67, "RPBE": 0.55, "range": "1.22 eV, 212% of their mean size (0.18 eV without RPBE)", "signs": "differ, but only by RPBE's"}, "reaction_energy_eV": {"rev-vdW-DF2": -1.8, "r²SCAN+rVV10": -1.65, "optB88-vdW": -1.79, "RPBE": -1.25, "range": "0.55 eV, 34% of their mean size (0.15 eV without RPBE)", "signs": "agree"}, "rates": {"about": "By transition-state theory, at kT/h over the highest in free energy of the top and the two sides, with no tunnelling, diffusion or count of equivalent paths. Where two fragments meet, a constant is per site, and is to be multiplied by both coverages. The adsorbate's atoms vibrate harmonically on a rigid slab, with imaginary modes and those under 50 cm⁻¹ raised to that, which understates the entropy of what is loosely bound.", "°C": [200, 300, 400], "forward": {"rev-vdW-DF2_zero_point_change_to_the_top_eV": -0.02, "rev-vdW-DF2_prefactor_over_the_top_at_300_°C_per_s": "2.7e+12", "log10_rate_constant_per_s": {"rev-vdW-DF2": [9.9, 10.3, 10.7], "r²SCAN+rVV10": [9.0, 9.6, 10.0], "optB88-vdW": [9.8, 10.3, 10.6], "RPBE": [6.9, 7.9, 8.6], "range": [3.0, 2.4, 2.1], "range_without_RPBE": [0.9, 0.7, 0.7]}}, "backward": {"rev-vdW-DF2_zero_point_change_to_the_top_eV": 0.01, "rev-vdW-DF2_prefactor_over_the_top_at_300_°C_per_s": "2.4e+12", "log10_rate_constant_per_s": {"rev-vdW-DF2": [-9.7, -5.8, -3.1], "r²SCAN+rVV10": [-8.9, -5.2, -2.6], "optB88-vdW": [-9.6, -5.7, -3.1], "RPBE": [-6.8, -3.5, -1.1], "range": [2.9, 2.3, 2.0], "range_without_RPBE": [0.8, 0.6, 0.5]}}, "from_the_gas": {"about": "Of an ideal gas that is trapped at every collision, and then either leaves or takes this step, on 15 sites a nm².", "collisions_per_site_and_s_at_10_Pa": [5000.0, 4500.0, 4200.0], "log10_chance_per_collision": {"rev-vdW-DF2": [0.0, -0.1, -0.3], "r²SCAN+rVV10": [-0.1, -0.4, -0.7], "optB88-vdW": [0.0, 0.0, -0.1], "RPBE": [-10.5, -9.3, -8.4], "range": [10.5, 9.3, 8.3], "range_without_RPBE": [0.1, 0.4, 0.6]}}}, "in_rev-vdW-DF2": {"apart": {"SiCl3I*": "I to 1 Ti", "Cl*": "Cl to 1 Ti", "SiCl2I*": "Si to 1 Ti; Cl to 1 Ti; I to 1 Ti"}, "along_the_path": {"before": {"eV_against_the_top_on_the_structures_mesh": -0.22, "parting_Si2–Cl4_Å": 2.04, "bonded": "I to 1 Ti"}, "top": {"eV_against_the_top_on_the_structures_mesh": 0.0, "parting_Si2–Cl4_Å": 2.12, "bonded": "Cl to 1 Ti; I to 1 Ti"}, "after": {"eV_against_the_top_on_the_structures_mesh": -1.04, "parting_Si2–Cl4_Å": 2.43, "bonded": "Si to 1 Si; Cl to 1 Ti (×2); I to 1 Ti"}}, "at_the_top": {"bonds_to_the_slab_Å": {"Cl4–Ti(s)": [2.95], "I5–Ti(s)": [2.9]}, "own_bonds_Å": {"Cl1–Si2": 2.06, "Si2–Cl3": 2.06, "Si2–Cl4": 2.12, "Si2–I5": 2.59}, "bader_charge_e": -0.23, "bader_charges_e": {"Cl1": -0.71, "Si2": 2.25, "Cl3": -0.74, "Cl4": -0.73, "I5": -0.3}, "work_function_eV": {"clean": 4.59, "with_it": 4.38}, "d_band_centre_of_the_bonded_atoms_when_clean_eV": 0.99, "largest_move_of_a_slab_atom_Å": 0.14, "wavenumbers_cm-1": "65i 22 27 31 40 69 98 104 109 151 174 233 422 493 553", "structure_Å": "Cl1 0.00 0.00 5.20; Si2 0.06 -0.13 3.14; Cl3 0.43 -2.07 2.57; Cl4 -1.93 0.29 2.57; I5 2.21 1.18 2.54; Ti(s) -2.24 -0.09 -0.34; Ti(s) 2.67 1.01 -0.32"}}, "notes": ["SiCl3I* is taken as it lands from the gas, with no full bond from its Si to the slab. A form with one may be much lower, and may be the one in which it lands on another face."], "run_times": ["a search for a fragment's poses with the learned potential PET-MAD (69 atoms): 540 s on 16 vCPUs (Intel Xeon).", "a search for a step's saddles with the learned potential PET-MAD, 2 runs (69 atoms): 812 to 1,741 s each on 16 vCPUs (AMD EPYC, Intel Xeon).", "rev-vdW-DF2 search for a saddle and its ends in our DFT code, with the learned potential PET-MAD choosing the steps, 2 runs (69 atoms): 400 to 5,792 s each on 16 vCPUs (AMD EPYC, Intel Xeon).", "rev-vdW-DF2 relaxation of a slab in our DFT code (64 atoms): 52 s on 16 vCPUs (Intel Xeon).", "rev-vdW-DF2 single point on a slab in our DFT code, with a search for lower electronic states, 3 runs (64 to 69 atoms): 33 to 566 s each on 16 vCPUs (AMD EPYC, Intel Xeon).", "r²SCAN+rVV10 single point on a slab in our DFT code, with a search for lower electronic states, 2 runs (64 to 69 atoms): 89 to 315 s each on 16 vCPUs (AMD EPYC, Intel Xeon).", "optB88-vdW single point on a slab in our DFT code, with a search for lower electronic states, 2 runs (64 to 69 atoms): 43 to 46 s each on 16 vCPUs (Intel Xeon).", "RPBE single point on a slab in our DFT code, with a search for lower electronic states, 2 runs (64 to 69 atoms): 33 to 61 s each on 16 vCPUs (AMD EPYC, Intel Xeon).", "searches for saddles and their ends with a learned potential, and not DFT (69 atoms): 34 s on one shared H100.", "rev-vdW-DF2 force constants of an adsorbate by finite differences in our DFT code (69 atoms): 580 s on 16 vCPUs (Intel Xeon)."]}